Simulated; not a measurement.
{"formula": "La3Au3Sb4", "space_group": "I-43d", "property": "Seebeck coefficient against doping and temperature", "of": {"carriers": "holes"}, "method": {"name": "Boltzmann equation at a constant relaxation time, on HSE06's bands with spin–orbit coupling, as our own script fitted them to its levels and r²SCAN's", "program": "The DFT code and BoltzTraP2 26.3.1", "known_error": "In our tests on 16 doped crystals with gaps under 1 eV in r²SCAN, it missed 66 measured coefficients by 20 μV/K in the median, and nine in ten by under 70."}, "notes": ["BoltzTraP2 interpolated the bands from 71 k-points that symmetry leaves distinct, and misses further points near the edges by about 2 meV.", "Each mass is that of one parabolic band with as many holes and the same conductivity or Seebeck coefficient. Those are of the holes alone, and count the undoped crystal's own among them.", "While one sign of carrier conducts, the coefficient depends on how the relaxation time changes with energy, and not on its length. The second set of values has scattering in proportion to the density of states, which in doped crystals missed measurements by more, nearly always falling short, and sometimes had the wrong sign.", "The highest power factor is sought among the dopings of 10¹⁷ to 10²¹ per cm³ that give the coefficient the carriers' own sign, and leave the Fermi level within 0.5 eV of the gap.", "Doping only moves the Fermi level in the static crystal's bands, which is crude at 10²¹ per cm³. Phonon drag and polarons are left out, and whether the crystal can be so doped or so heated isn't calculated.", "The remaining notes are on the crystal's structure and ground state.", "Without spin–orbit coupling, a narrow gap in r²SCAN+rVV10 of a compound of Sb, Te, Hg or Tl can be too wide as well as too narrow.", "With spin–orbit coupling a gap in r²SCAN+rVV10 is usually too narrow, so it needn't be nearer the real one than the gap without."], "caution": "Some of these results are doubtful; see the notes after them.", "structure": {"cell": {"a": 10.158}, "sites": [["La", "12a", 0.375, 0, 0.25], ["Au", "12b", 0.875, 0, 0.25], ["Sb", "16c", 0.0846, 0.0846, 0.0846]], "relaxed_in": "r²SCAN+rVV10", "starting_structure": "a calculated one from the Materials Project"}, "values": {"net_doping_per_cm3": [1e+18, 1e+19, 1e+20, 1e+21], "seebeck_coefficient_microvolt_per_K": {"300 K": [566, 368, 183, 64], "600 K": [652, 467, 273, 105], "900 K": [-125, 451, 319, 134]}, "seebeck_coefficient_with_scattering_by_density_of_states_microvolt_per_K": {"300 K": [499, 303, 122, 29], "600 K": [505, 404, 213, 65], "900 K": [-415, 155, 264, 96]}, "conductivity_over_relaxation_time_1e18_per_ohm_m_s": {"300 K": [0.036, 0.35, 3.1, 20], "600 K": [0.025, 0.25, 2.4, 18], "900 K": [0.097, 0.21, 2.0, 16]}, "undoped_seebeck_coefficient_microvolt_per_K": {"600 K": -378, "900 K": -298}, "undoped_seebeck_coefficient_with_scattering_by_density_of_states_microvolt_per_K": {"600 K": -634, "900 K": -428}, "undoped_conductivity_over_relaxation_time_1e18_per_ohm_m_s": {"600 K": 0.0052, "900 K": 0.11}, "undoped_carriers_of_each_sign_per_cm3": {"600 K": 4.8e+16, "900 K": 1.2e+18}, "fermi_level_below_the_valence_band_top_eV": {"300 K": [-0.11, -0.05, 0.02, 0.15], "600 K": [-0.28, -0.16, -0.04, 0.13], "900 K": [-0.43, -0.3, -0.12, 0.1]}, "conductivity_mass_in_electron_masses": {"300 K": [0.79, 0.8, 0.9, 1.4], "600 K": [1.1, 1.1, 1.2, 1.5], "900 K": [1.4, 1.4, 1.4, 1.7]}, "seebeck_mass_in_electron_masses": {"300 K": [1.7, 1.8, 1.8, 2.2], "600 K": [1.9, 1.9, 1.9, 1.9], "900 K": [1.8, 1.8, 1.8, 1.7]}, "highest_power_factor_over_relaxation_time_1e10_W_per_m_K2_s": {"300 K": 11, "600 K": 24, "900 K": 32}, "doping_at_that_power_factor_per_cm3": {"300 K": 1e+20, "600 K": 4e+20, "900 K": 6e+20}, "seebeck_coefficient_at_that_power_factor_microvolt_per_K": {"300 K": 157, "600 K": 162, "900 K": 178}, "gap_of_these_bands_eV": 0.77}, "ground_state": {"method": "r²SCAN+rVV10", "program": "dft", "energy_above_hull_meV_per_atom": 0, "magnetic_order": "none"}, "notes_on_the_results": {"notes": ["The bands are r²SCAN's, corrected by a fit to HSE06's own levels at 33 k-points. Near the edges the fit misses a point that is left out of it by about 6 meV, on average.", "The bands have a gap of 0.77 eV, against a gap of 0.65 eV in r²SCAN with spin–orbit coupling. HSE06 was made self-consistent on a thin k-mesh, which can widen a narrow gap by about 0.05 eV. HSE06 places f bands only roughly, so these results would be unreliable if the narrow f bands of La lay near a band edge, which this calculation doesn't tell.", "Within 0.3 eV of their top, the valence bands have maxima at a point near k = (0.35, 0.02, 0) (6 valleys). Here k is in the reciprocal axes of the conventional cell. Valleys with a barrier of under 15 meV between them count as one.", "The undoped crystal's own electrons and holes change the coefficient by 10 μV/K or more up to 10¹⁸ per cm³ at 600 K and up to 10¹⁹ at 900 K, and the second set's often at heavier doping and lower temperature too. Those values, of which some even have their sign reversed, hang on the gap, and on giving electrons and holes the same relaxation time.", "The undoped values hang on the gap, and the coefficient above all on the assumption that electrons and holes have the same relaxation time. At 600 K they hold only for a perfect crystal, since a real one's defects can outnumber so few carriers. At 300 K the gap is too wide for the sums to give them.", "The remaining notes are on the crystal's structure and ground state.", "The ground state's band edges weren't searched for again with spin–orbit coupling, so its gap with that may be too wide."]}, "run_times": {"this_property": ["r²SCAN single point, 2 runs (20 atoms): 19 s (3×3×3 k-mesh) and 36 s (5×5×5 k-mesh) on 4 vCPUs (AMD EPYC).", "r²SCAN single point with band energies (20 atoms, 4×4×4 k-mesh, bands at 20 k-points): 24 s on 16 vCPUs (AMD EPYC).", "r²SCAN single point with band energies (20 atoms, 4×4×4 k-mesh, bands at 9 k-points): 46 s on 4 vCPUs (AMD EPYC).", "r²SCAN+SOC single point with band energies, 5 runs (20 atoms, 32 k-points): from 51 s (bands at 3 k-points) to 3.5 min (bands at 42 k-points) on 16 vCPUs (Intel Xeon), summing to 11 min.", "Gaussian-process model of a hybrid's correction to the bands, 3 runs: 1 to 2 s each on 4 vCPUs (AMD EPYC), summing to 4 s.", "HSE06+SOC single point with band energies, 5 runs (20 atoms, 2×2×2 k-mesh, bands at 6 k-points, light settings): 4.3 to 8.3 min each on 32 vCPUs (Intel Xeon), summing to 32 min.", "BoltzTraP2, band interpolation and Boltzmann transport (20 atoms, 32 bands, 71 irreducible k-points): 4 s on 4 vCPUs (AMD EPYC).", "BoltzTraP2, band interpolation and search for valleys (20 atoms, 32 bands, 71 irreducible k-points): 2 s on 4 vCPUs (AMD EPYC).", "Together these used 20 vCPU-hours."]}}